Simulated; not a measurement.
{"formula": "LaNiGa2", "space_group": "Cmmm", "property": "surface energy and work function", "of": {"face": "(0 0 1)", "terminations": ["Ni2Ga3, with La2Ga at 2.12 Å beneath it as cut", "La2Ga, with Ni2Ga3 at 2.12 Å beneath it as cut"]}, "method": {"name": "r²SCAN on a slab", "program": "dft", "known_error": "In our r²SCAN tests, work functions were 0.2 eV too low on average and up to 0.7 (37 faces of 16 crystals), and five elements' mean surface energies within 21% of measurement; compounds' are untested."}, "notes": ["The slab has no spin, so any moment that Ni would take up at the face is left out.", "The surface stress is rough: in our test on one face of a metal, it went from 0.8 to 1.9 N/m with the mesh and the thickness.", "The cut breaks 21.5 La–Ga (3.23 to 3.38 Å), 10.8 La–Ni (3.24 Å), 5.4 Ga–Ga (3.00 Å) and 5.4 Ni–Ga (2.46 Å) bonds per nm², for the two new faces together.", "The slab's two sides differ, so its energy and stress are their means, and any pair of numbers is in the order of the terminations.", "The slab is bare and stoichiometric. A learned potential (PET-OMat) chose its cut and starting positions, from which r²SCAN relaxed it, with its middle held. A reconstruction may have been missed, and no other thickness was tried."], "structure": {"cell": {"a": 4.234, "b": 17.572, "c": 4.246}, "sites": [["La", "4i", 0, 0.3588, 0], ["Ni", "4j", 0, 0.0712, 0.5], ["Ga", "2a", 0, 0, 0], ["Ga", "2c", 0.5, 0, 0.5], ["Ga", "4j", 0, 0.2093, 0.5]], "relaxed_in": "r²SCAN", "starting_structure": "a calculated one from the Materials Project", "slab": {"atoms": 24, "thickness_A": 12.7, "surface_cell": {"a": 4.23, "b": 9.04, "gamma": 103.5}}}, "values": {"mean_surface_energy_J_per_m2": 1.28, "work_function_eV": [4.55, 2.58], "mean_tensile_surface_stress_averaged_over_directions_N_per_m": 0.7, "outer_atoms_move_out_from_slab_middle_A": [{"Ni": -0.21, "Ga": 0.03}, {"La": -0.12, "Ga": -0.07}]}, "ground_state": {"method": "r²SCAN", "program": "dft", "energy_above_hull_meV_per_atom": 0, "magnetic_order": "none"}, "notes_on_the_results": {"notes": ["Another cut of this face gives 1.24 J/m²."]}, "run_times": {"this_property": ["The learned potential PET-OMat, first guess at the structure, which DFT may not use (8 atoms): 10 s on 4 vCPUs (AMD EPYC).", "The learned potential PET-OMat, screening and relaxations of candidate slabs, 3 runs (at most 112 atoms): from 39 s (1 face) to 3.2 min (14 faces) on 16 vCPUs (AMD EPYC), summing to 4.6 min.", "r²SCAN relaxation in a fixed cell, 4 runs (cell with vacuum): from 45 s (32 atoms, 49 k-points, 4 steps) to 84 s (48 atoms, 27 k-points, 5 steps) on 16 vCPUs (AMD EPYC), summing to 3.8 min.", "r²SCAN single point, 8 runs: from 23 s (8 atoms, 1,248 k-points) to 91 s (48 atoms, 52 k-points, cell with vacuum) on 16 vCPUs (AMD EPYC), summing to 7.8 min.", "Together these used 4.3 vCPU-hours.", "These runs were for 4 cuts of its faces together."]}}